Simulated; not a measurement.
{"property": "energy of a planar fault", "host": "SiC", "host_structure": "zinc-blende", "fault": "twin lamella three spacings thick on (1 1 1)", "series": ["The twin lamella three spacings thick on (1 1 1) in zinc-blende crystals", "Planar faults in zinc-blende SiC"], "definition": "The energy is the excess over the perfect crystal, for each unit of the fault's area. The energy is the whole inclusion's, with both its faces. A negative energy means that the faulted crystal lies below the perfect one.", "method": "r²SCAN, with plane waves and PAW, in a periodic cell of 42 atoms with no vacuum, and one fault in its 53 Å. The stacking defines the structure, so none was searched for. The atoms and the cell relaxed along the normal, keeping the threefold symmetry. The plane waves faded out smoothly about a cutoff of 390 eV, with Gaussian smearing of 0.01 eV, and energies are taken to zero width. It was relaxed on 9×9×1 k-points, and its energy is on 15×15×1. The DFT code's search for lower electronic states ran on each final structure, and included magnetic ones. HSE06, PBEsol and LDA repeated it as single points on r²SCAN's structures, at 390, 390 and 390 eV. The structures were scaled by 1.000 for PBEsol and 0.994 for LDA, which brings the pure host to that functional's own volume. HSE06 took the coarser mesh, and its energies add r²SCAN's change from that to the finer one. TASK gave band edges alone. There is no spin–orbit coupling, and no vibration or temperature. Neighbours are listed out to 2.30 Å, or to 1.22 times the nearest one's distance if that is more.", "known_errors": "Against measured intrinsic, I2 and single Shockley faults in 20 semiconductors, the median error was 10% (6 mJ/m²) in r²SCAN, 11% in HSE06, 18% in PBEsol and 29% in LDA. r²SCAN missed by a factor of 1.7 to 4.6 in ZnO, where it was low, and in GaN, InN, BeO, ZnS and ZnSe, where it was high. Other stackings' energies weren't checked. Cells half as long again moved 14 faults' energies by 1.2 mJ/m² (0.5%) on average, and at most by 9 (2.5%).", "fault_energy_mJ_per_m2": {"r2SCAN": -3.8, "HSE06": -12.4, "PBEsol": -27.2, "LDA": -25.6}, "agreement": "The methods agree on the sign. They span 23.4, or 136% of their mean size.", "band_edges": {"about": "These are one-electron levels of the repeated cell, with no exciton. Each shift is from the perfect crystal's edge, aligned by the atoms' potentials midway between faults, and a narrowing over the gap means that the bands overlap. r²SCAN looked for the edges at the crystal's valleys and along lines of the plane's zone, and the other functionals took its best k-points, which are in the cell's first two reciprocal vectors. A share is a level's within 6 Å of a fault's middle, where 24% of the atoms lie. A level that the fault binds weakly or repels depends on the faults' spacing, and on the field that their steps of potential leave between them. A shift away from the gap comes from the repetition, and a lone fault has none. Against 12 measured falls of an exciton's energy at stacking faults, HSE06's narrowing had a median error of 23% (0.03 eV). It was within 15% for six of seven faults in 4H-SiC and 78% too large for the (4,1) fault, and 31 to 52% too small in GaN, ZnO and GaAs. Other boundaries' levels weren't checked. Cells half as long again moved five narrowings by 0.02 eV (14%) on average, and more than doubled 3C-SiC's, which is polar.", "HSE06": {"perfect_gap_eV": 2.226, "narrowing_eV": 0.016, "last_filled_level": {"shift_eV": 0.055, "share_near_a_fault": 0.39, "k_in_the_plane": [0.0, 0.0]}, "first_empty_level": {"shift_eV": 0.039, "share_near_a_fault": 0.02, "k_in_the_plane": [0.5, 0.5]}}, "r2SCAN": {"perfect_gap_eV": 1.723, "narrowing_eV": 0.014, "last_filled_level": {"shift_eV": 0.052, "share_near_a_fault": 0.37, "k_in_the_plane": [0.0, 0.0]}, "first_empty_level": {"shift_eV": 0.038, "share_near_a_fault": 0.02, "k_in_the_plane": [0.5, 0.5]}}, "TASK": {"perfect_gap_eV": 1.994, "narrowing_eV": 0.022, "last_filled_level": {"shift_eV": 0.06, "share_near_a_fault": 0.35, "k_in_the_plane": [0.0, 0.0]}, "first_empty_level": {"shift_eV": 0.038, "share_near_a_fault": 0.02, "k_in_the_plane": [0.5, 0.5]}}, "agreement_on_the_narrowing": "The methods agree on the sign. They span 0.008, or 46% of their mean size."}, "rise_in_an_electron's_potential_energy_across_the_fault_towards_the_cation_face_eV": {"r2SCAN": 0.253, "HSE06": 0.257, "PBEsol": 0.243, "LDA": 0.243}, "at_the_fault_r2SCAN": {"energy_for_each_cell_of_the_plane_meV": -1.9, "area_of_that_cell_ang2": 8.22, "on_the_coarser_mesh_mJ_per_m2": -3.8, "expansion_along_the_normal_ang": 0.015, "before_relaxing_mJ_per_m2": -1.8, "layers_by_cubic_or_hexagonal_stacking": "ccccccccchcchcccccccc", "nearest_inequivalent_atoms": [{"element": "C", "height_ang": -5.36, "stacking": "cubic", "neighbours_ang": "4 Si at 1.887", "bader_charge_e": -2.89}, {"element": "Si", "height_ang": -4.72, "stacking": "hexagonal", "neighbours_ang": "4 C at 1.889", "bader_charge_e": 2.88}, {"element": "C", "height_ang": -2.83, "stacking": "hexagonal", "neighbours_ang": "3 Si at 1.886, 1 Si at 1.892", "bader_charge_e": -2.89}, {"element": "Si", "height_ang": -2.2, "stacking": "cubic", "neighbours_ang": "4 C at 1.886", "bader_charge_e": 2.9}, {"element": "C", "height_ang": -0.32, "stacking": "cubic", "neighbours_ang": "4 Si at 1.886", "bader_charge_e": -2.89}, {"element": "Si", "height_ang": 0.31, "stacking": "cubic", "neighbours_ang": "4 C at 1.886", "bader_charge_e": 2.89}, {"element": "C", "height_ang": 2.2, "stacking": "cubic", "neighbours_ang": "4 Si at 1.887", "bader_charge_e": -2.89}, {"element": "Si", "height_ang": 2.83, "stacking": "hexagonal", "neighbours_ang": "4 C at 1.889", "bader_charge_e": 2.88}, {"element": "C", "height_ang": 4.72, "stacking": "hexagonal", "neighbours_ang": "3 Si at 1.886, 1 Si at 1.892", "bader_charge_e": -2.89}, {"element": "Si", "height_ang": 5.35, "stacking": "cubic", "neighbours_ang": "4 C at 1.886", "bader_charge_e": 2.9}]}, "perfect_crystal_r2SCAN": {"space_group": "F-43m (216)", "unstrained_cell_to_which_the_indices_refer": {"a_ang": 4.356, "b_ang": 4.356, "c_ang": 4.356, "alpha": 90.0, "beta": 90.0, "gamma": 90.0}, "bulk_modulus_at_fixed_shape_and_sites_GPa": 227, "unstrained_gap_eV": 1.72, "atoms": [{"element": "C", "neighbours_ang": "4 Si at 1.886", "bader_charge_e": -2.89}, {"element": "Si", "neighbours_ang": "4 C at 1.886", "bader_charge_e": 2.89}]}, "structure_r2SCAN": {"space_group": "P3m1 (156)", "cell_ang": [[3.08, 0.0, 0.0], [1.54, 2.668, 0.0], [0.0, 0.0, 52.834]], "atoms_ang": ["Si 0.000 0.000 -0.008", "C 0.000 0.000 1.879", "Si 3.080 1.779 2.508", "C 3.080 1.779 4.395", "Si 1.540 0.889 5.023", "C 1.540 0.889 6.910", "Si 0.000 0.000 7.538", "C 0.000 0.000 9.425", "Si 3.080 1.779 10.053", "C 3.080 1.779 11.940", "Si 1.540 0.889 12.568", "C 1.540 0.889 14.455", "Si 0.000 0.000 15.084", "C 0.000 0.000 16.971", "Si 3.080 1.779 17.599", "C 3.080 1.779 19.486", "Si 1.540 0.889 20.114", "C 1.540 0.889 22.000", "Si 0.000 0.000 22.633", "C 0.000 0.000 24.525", "Si 1.540 0.889 25.152", "C 1.540 0.889 27.038", "Si 3.080 1.779 27.667", "C 3.080 1.779 29.553", "Si 0.000 0.000 30.186", "C 0.000 0.000 32.078", "Si 3.080 1.779 32.705", "C 3.080 1.779 34.591", "Si 1.540 0.889 35.220", "C 1.540 0.889 37.107", "Si 0.000 0.000 37.735", "C 0.000 0.000 39.622", "Si 3.080 1.779 40.250", "C 3.080 1.779 42.137", "Si 1.540 0.889 42.765", "C 1.540 0.889 44.652", "Si 0.000 0.000 45.281", "C 0.000 0.000 47.168", "Si 3.080 1.779 47.796", "C 3.080 1.779 49.683", "Si 1.540 0.889 50.311", "C 1.540 0.889 52.198"]}, "run_times": ["r²SCAN relaxation of the perfect crystal, in the DFT code (2 atoms): 8 s on 8 vCPUs (AMD EPYC).", "r²SCAN relaxation of a fault, with single points of it and of the perfect crystal, in the DFT code (42 atoms): 145 s on 16 vCPUs (Intel Xeon).", "HSE06 single points on r²SCAN's structures, in the DFT code (42 atoms): 261 s on 16 vCPUs (AMD EPYC).", "PBEsol search for the perfect crystal's volume, in the DFT code (2 atoms): 3 s on 8 vCPUs (AMD EPYC).", "PBEsol single points on r²SCAN's structures, in the DFT code (42 atoms): 30 s on 16 vCPUs (Intel Xeon).", "LDA search for the perfect crystal's volume, in the DFT code (2 atoms): 4 s on 8 vCPUs (AMD EPYC).", "LDA single points on r²SCAN's structures, in the DFT code (42 atoms): 40 s on 16 vCPUs (Intel Xeon).", "TASK single points on r²SCAN's structures, in the DFT code (42 atoms): 121 s on 16 vCPUs (Intel Xeon)."]}